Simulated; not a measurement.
{"formula": "KSiF5", "space_group": "Imm2", "property": "effective masses", "method": {"name": "r²SCAN without spin–orbit coupling or phonons, as the bare bands' conductivity masses, averaged over each edge's carriers at 300 K", "program": "The DFT code and BoltzTraP2 26.3.1", "known_error": "We have no test on bands as narrow as its holes', whose masses depend strongly on the functional, and whose real carriers often hop as small polarons, while in our tests the electrons' masses of 12 semiconductors were 8% off HSE06's."}, "notes": ["A carrier's mass is the harmonic mean over directions.", "The distance to the next band is the least at one k-point, among the states within 0.1 eV of the edge.", "A density-of-states mass gives the effective density of states at 300 K, and can lie under the conductivity mass where a band isn't parabolic.", "Values are capped at 50 mₑ. A heavier mass is only rough, and the interpolation's noise can make it far too light.", "The remaining notes are on the crystal's structure and ground state.", "The gap of a halide in r²SCAN is typically 25 to 35% too narrow, by our tests."], "values": {"electron_mass_mₑ": 0.64, "electron_masses_by_direction_mₑ": {"along b": 0.62, "along c": 0.64, "along a": 0.66}, "electron_density_of_states_mass_mₑ": 0.63, "effective_density_of_conduction_states_at_300_K_per_cm3": 1.3e+19, "conduction_bottom_at": "Γ", "distance_to_the_next_conduction_band_eV": 3.65, "hole_mass_mₑ": 17, "hole_masses_by_direction_mₑ": {"along a": 9.1, "along b": 21, "along c": "over 50"}, "hole_density_of_states_mass_mₑ": 14, "effective_density_of_valence_states_at_300_K_per_cm3": 1.3e+21, "valence_top_at": "Γ", "distance_to_the_next_valence_band_eV": 0.44}, "structure": {"cell": {"a": 6.242, "b": 8.202, "c": 4.576}, "sites": [["K", "2a", 0, 0, 0], ["Si", "2b", 0, 0.5, 0.0197], ["F", "2b", 0, 0.5, 0.3718], ["F", "4c", 0.2326, 0, 0.5008], ["F", "4d", 0, 0.3179, 0.8811]], "relaxed_in": "r²SCAN", "starting_structure": "a calculated one from the Alexandria database"}, "ground_state": {"method": "r²SCAN", "program": "dft", "energy_above_hull_meV_per_atom": 35, "magnetic_order": "none"}, "notes_on_the_results": {"notes": ["Holes, whose edge lies at Γ: 9.08 mₑ along a, 20.9 along b and 61 along c, with a harmonic mean of 17.2. Their density-of-states mass, with all bands and valleys, is 14.1 mₑ. At the edge's own wavevector, the next band lies 0.55 eV lower. Among the states within 0.1 eV of the edge, that vertical distance falls to about 0.44 eV."]}, "run_times": {"this_property": ["r²SCAN single point with band energies, 3 runs (7 atoms, 75 k-points): from 5 s (bands at 71 k-points) to 16 s (bands at 102 k-points) on 4 vCPUs, summing to 28 s.", "r²SCAN single point with band energies, 2 runs (7 atoms, 75 k-points, bands at 320 k-points): 6 to 15 s each on 16 vCPUs (Intel Xeon).", "BoltzTraP2, band interpolation and Boltzmann transport (7 atoms, 3 bands, 241 irreducible k-points): 6 s on 4 vCPUs (Intel Xeon).", "Together these used 7.9 vCPU-minutes."]}}